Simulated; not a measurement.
{"formula": "TaCo2", "space_group": "Fd-3m", "property": "surface energy and work function", "of": {"face": "(1 1 0)", "termination": "half a plane of Co, with TaCo at 1.19 Å beneath it as cut"}, "method": {"name": "r²SCAN on a slab", "program": "dft", "known_error": "In our r²SCAN tests on four faces of Fe and Ni, work functions were 0.25 to 1.0 eV too low, and Fe's mean surface energy matched measurement; other magnets' are untested."}, "notes": ["The slab was started in the crystal's magnetic order, and no other was tried at the face.", "The surface stress is rough: in our test on one face of a metal, it went from 0.8 to 1.9 N/m with the mesh and the thickness.", "The moments are sizes, for each element's outermost atoms, however deep those lie. Each is within a sphere whose radius is about 0.4 of its atom's shortest bond, so a change in that bond at the face changes the value by that alone.", "The cut leaves half of one plane on each side, and a face that ends in a whole plane can have very different values.", "The cut breaks 43.4 Ta–Co (2.80 Å), 18.6 Co–Co (2.39 Å) and 6.2 Ta–Ta (2.92 Å) bonds per nm², for the two new faces together.", "The slab is bare and stoichiometric. A learned potential (PET-OMat) chose its cut and starting positions, from which r²SCAN relaxed it. A reconstruction may have been missed, and no other thickness was tried.", "The values leave out spin–orbit coupling.", "The remaining notes are on the crystal's structure and ground state.", "A real form can lie above another if it is made at high pressure or temperature. DFT can also misrank two forms, as r²SCAN puts rutile above anatase, and hcp Co above bcc.", "r²SCAN puts the magnetic metals Cr, Fe and Co too low in energy beside many of their compounds, so one that has been made can seem unstable, most of all where that element is among its competing phases.", "r²SCAN can give a metal moments that are too large, or that the real one lacks, and can choose the wrong order."], "caution": "The crystal's structure or ground state is in some doubt; see the notes after the results.", "values": {"surface_energy_J_per_m2": 2.98, "work_function_eV": 4.34, "tensile_surface_stress_averaged_over_directions_N_per_m": 2.0, "outer_atoms_move_out_from_slab_middle_A": {"Co": -0.14}, "moment_within_spheres_of_topmost_atoms_μB": {"Co": 1.89}, "their_moment_within_spheres_in_the_crystal_μB": {"Co": 1.52}}, "structure": {"origin_choice": 2, "cell": {"a": 6.754}, "sites": [["Ta", "8a", 0.125, 0.125, 0.125], ["Co", "16d", 0.5, 0.5, 0.5]], "relaxed_in": "r²SCAN", "starting_structure": "a measured one from the Crystallography Open Database", "slab": {"atoms": 30, "thickness_A": 11.9, "surface_cell": {"a": 4.78, "b": 6.75, "gamma": 90.0}}}, "ground_state": {"method": "r²SCAN", "program": "dft", "energy_above_hull_meV_per_atom": 34, "magnetic_order": "ferromagnetic"}, "notes_on_the_results": {"notes": ["Another cut of this face gives 2.92 J/m², as the mean of its two sides.", "Another cut of this face gives 2.94 J/m², as the mean of its two sides.", "The remaining notes are on the crystal's structure and ground state.", "Another structure of this formula, one built by analogy in space group I4/mmm, lies 12 meV per atom below the crystal."]}, "run_times": {"this_property": ["The learned potential PET-OMat, first guess at the structure, which DFT may not use (6 atoms): 10 s on 4 vCPUs (AMD EPYC).", "The learned potential PET-OMat, screening and relaxations of candidate slabs, 3 runs (at most 96 atoms): from 33 s (1 face) to 2.6 min (7 faces) on 16 vCPUs, summing to 3.8 min.", "r²SCAN relaxation in a fixed cell, 6 runs (spin-polarised, cell with vacuum): from 3.2 min (18 atoms, 64 k-points, 6 steps) to 3.1 h (60 atoms, 24 k-points, 10 steps) on 16 vCPUs, summing to 6.9 h.", "r²SCAN single point, 5 runs (spin-polarised): from 4.0 min (12 atoms, 1,280 k-points) to 24 min (48 atoms, 64 k-points, cell with vacuum) on 16 vCPUs, summing to 53 min.", "r²SCAN single point, 2 runs (6 atoms, spin-polarised): 3.6 min (2,448 k-points) and 4.0 min (2,880 k-points) on 4 vCPUs (AMD EPYC).", "r²SCAN single point, 4 runs (spin-polarised): from 7.2 min (6 atoms, 2,688 k-points) to 44 min (30 atoms, 96 k-points, cell with vacuum) on 32 vCPUs, summing to 1.9 h.", "r²SCAN single point, with its SCF unconverged, 3 runs (spin-polarised): from 12 min (6 atoms, 2,688 k-points) to 41 min (30 atoms, 96 k-points, cell with vacuum) on 16 vCPUs (Intel Xeon), summing to 93 min.", "r²SCAN single point, with its SCF unconverged (60 atoms, 48 k-points, spin-polarised, cell with vacuum): 39 min on 32 vCPUs (AMD EPYC).", "r²SCAN single point, out of memory (60 atoms, 48 k-points, spin-polarised, cell with vacuum): 2 s on 32 vCPUs (Intel Xeon).", "Together these used 232 vCPU-hours.", "These runs were for 6 cuts of its faces together."]}}